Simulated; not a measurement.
{"formula": "NaCuPtO4", "space_group": "C2/m", "property": "orbital make-up of the electronic states", "method": {"name": "r²SCAN+U (U = 3 eV on Cu), with Löwdin's projections of the states", "program": "our DFT code", "known_error": "In our tests on eleven compounds of Cr to Ni, VASP's U, which acts on other orbitals than our DFT code's, gave the d states 1 to 9 points more of the valence edge, in one made the lowest empty state another band's, and moved the d states' centre up by up to 0.4 eV and the anion's p down by up to 0.6 in the five where those were compared, while another choice of orbitals often changes a share by 10 to 60% of itself."}, "notes": ["Our DFT code projects the states on free atoms' orbitals, made orthogonal by Löwdin's method, and our own script averages over energy, so counts and shares are approximate.", "A shell's centre is the mean energy of the middle 80% of its filled states, over all its element's atoms, and its marks are the means around their 10% and 90% points. Its count includes its share of the bonds, so a formally empty shell has one too.", "What a shell has below the lowest energy that is counted, as in the 2s bands of N, O and F, is left out, so its count can be short.", "Energies are from the Fermi level, and states are counted down to −12 eV. A shell may have gaps between its marks, so its centre is a mean and needn't be a level. Weight in a distant band can pull a mark far out, and the centre too.", "The U lowers the filled states of the shell that it acts on and raises the empty ones, so these figures depend on its size.", "Densities of states are of both spins, and are converged to about 5%, except beside narrow peaks and in dips. Those at the Fermi level are averaged over about 0.1 eV, so beside a steep edge they take in its tail.", "The rest of the states lies in shells that aren't named, such as most elements' outer s, or in no orbital, as between the atoms. Most metals' empty p shells aren't projected on, so their neighbours' counts and shares take in part of that weight.", "These states are calculated without spin–orbit coupling, which would split Pt 5d.", "The remaining notes are on the crystal's structure and ground state.", "r²SCAN+U can choose the wrong magnetic order, or give one to a crystal that really has none.", "With a U, an order of the d orbitals can distort a crystal far more than it really does."], "caution": "The crystal's structure or ground state is in some doubt; see the notes after the results.", "structure": {"cell": {"a": 11.022, "b": 6.206, "c": 5.787, "beta": 121.09}, "sites": [["Na", "4i", 0.4104, 0, 0.6438], ["Cu", "2a", 0, 0, 0], ["Cu", "2c", 0, 0, 0.5], ["Pt", "4e", 0.25, 0.25, 0], ["O", "4i", 0.245, 0, 0.2148], ["O", "4i", 0.2775, 0, 0.8196], ["O", "8j", 0.0397, 0.2014, 0.7713]], "relaxed_in": "r²SCAN+U (U = 3 eV on Cu)", "starting_structure": "a calculated one from the Alexandria database"}, "values": {"filled_shells": {"Cu 3d": {"electrons_per_atom": 9.2, "centre_eV": -4.03, "lower_mark_eV": -6.2, "upper_mark_eV": -2.1}, "Pt 5d": {"electrons_per_atom": 7.5, "centre_eV": -4.14, "lower_mark_eV": -7.0, "upper_mark_eV": -0.7}, "O 2p": {"electrons_per_atom": 4.9, "centre_eV": -3.59, "lower_mark_eV": -6.6, "upper_mark_eV": -1.0}}, "states_at_the_fermi_level_per_eV_per_atom": 0.23, "mean_states_per_eV_per_atom_in_ranges_from_the_fermi_level": {"−1.5 to 0 eV": 0.54, "−0.3 to 0 eV": 0.29, "0 to 0.3 eV": 0.16, "0 to 1.5 eV": 0.14}, "shares_at_the_fermi_level_percent": {"O 2p": 60, "Pt 5d": 30, "Cu 3d": 7, "the rest": 3}, "states_at_the_fermi_level_per_eV_per_atom_of_its_element": {"Cu 3d": 0.12, "Pt 5d": 0.48, "O 2p": 0.24}}, "ground_state": {"method": "r²SCAN+U", "program": "our DFT code", "energy_above_hull_meV_per_atom": 24, "magnetic_order": "antiferromagnetic"}, "notes_on_the_results": {"notes": ["Within 1.5 eV of the Fermi level the density of states, per eV and atom and averaged over about 0.1 eV, is highest (0.70) at −0.85 eV. Unaveraged, it is under 0.002, as in a gap or a very light band, from about +1.08 to +1.58 eV.", "The remaining notes are on the crystal's structure and ground state.", "The crystal's relaxation began in space group Imma with 14 atoms in the primitive cell, and didn't keep that symmetry.", "Against the structure on which the magnetic orders were first compared, the lowest one's relaxation strains the crystal by up to 1.1% and shifts atoms by up to 0.16 Å.", "The electrons with a U may settle in several states, and this is the lowest that a search found in this cell.", "The crystal comes out as a metal with its U, which suits insulators: a U favours moments, and an order of charges or orbitals that would open a gap can be missed."]}, "run_times": {"this_property": ["Our DFT code, r²SCAN+U single point with density of states (28 atoms, 7×7×7 k-mesh, 13×13×13 k-mesh for the density of states, spin-polarised): 17 min on 16 vCPUs (Intel Xeon)."]}}